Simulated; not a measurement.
{"formula": "Li2MgSi", "space_group": "P-43m", "property": "point defect", "of": {"defect": "Cu on Mg's site", "site": ["Mg", "3c", 0, 0.5, 0.5]}, "method": {"name": "r²SCAN supercell at one k-point, searched from several starting structures in PBEsol, corrected for its size, and set against HSE06's band edges", "program": "VASP 6.6.1, with our DFT code for the band edges and the permittivity, and pydefect 0.10.1 for the correction", "known_error": "Twenty-four acceptors' levels were 0.26 eV from measured ones on average, and mostly too deep; formation energies were 0.5 eV off for Schottky and Frenkel pairs, nearly all in halides, and a like calculation of neutral oxygen vacancies was 0.8 eV off."}, "notes": ["Aligned by the mean electrostatic potential, HSE06's valence-band top lies 0.18 eV below r²SCAN's, and its conduction-band bottom 0.04 eV below r²SCAN's, whose gap is 0.36 eV with the supercell's settings. Unless it is said below, a deep level stays put while those edges move, so its depth changes by that edge's shift.", "Where Cu has a partly filled d or f shell, its levels are less sure, since r²SCAN misplaces such a shell.", "Only the nearest neighbours are listed, so longer bonds may be left out.", "The remaining notes are on the crystal's structure and ground state.", "A real form can lie above another if it is made at high pressure or temperature. DFT can also misrank two forms, as r²SCAN puts rutile above anatase, and hcp Co above bcc."], "caution": "Some of these results are doubtful; see the notes after them.", "structure": {"cell": {"a": 6.348}, "sites": [["Li", "1a", 0, 0, 0], ["Li", "3d", 0.5, 0, 0], ["Li", "4e", 0.227, 0.227, 0.227], ["Mg", "1b", 0.5, 0.5, 0.5], ["Mg", "3c", 0, 0.5, 0.5], ["Si", "4e", 0.7526, 0.7526, 0.7526]], "relaxed_in": "r²SCAN", "starting_structure": "a calculated one from the Materials Project"}, "values": {"host_band_gap_eV": 0.49, "stable_charges": [0, -1], "transition_levels": [{"charges": "0/-1", "above_valence_band_eV": 0.01, "below_conduction_band_eV": 0.49, "kind": "shallow acceptor"}], "formation_energy_with_fermi_level_at_valence_band_top_eV": {"0": 0.74, "-1": 0.75}, "formation_energy_with_fermi_level_in_mid_gap_eV": 0.5, "growth_for_these_energies": {"favours_the_defect": "most", "chemical_potentials_from_elements_at_0_K_eV": {"Cu": -0.29, "Mg": -0.26}, "in_equilibrium_with": ["solid Li₂CuSi (structure by analogy)"]}}, "ground_state": {"method": "r²SCAN", "program": "our DFT code", "energy_above_hull_meV_per_atom": 7, "magnetic_order": "none"}, "notes_on_the_results": {"notes": ["Charges from +1 to −3 were calculated, in a supercell of 64 atoms whose images lie 11.0 Å apart. There, at one mean-value k-point, away from Γ, VASP relaxed 17 defect structures with PBEsol, and then, with r²SCAN, the best at each charge that the defect held. A relaxation stops, often at its first step in the second functional, once it is predicted to gain under 4 meV more in the first or 8 meV in the second, and that gain is counted. One that runs out of steps may have up to 50 meV left. The size correction (after Kumagai and Oba) uses a static permittivity of 25, from our DFT code's perturbation theory with r²SCAN. That functional gives this crystal a direct gap of only 0.46 eV, so the permittivity is a rough one, from a coarse k-mesh that avoids the points of high symmetry. Of two sites it is on the one that is lowest at a charge of −1, by 0.34 eV in PBEsol. Its other charges were started only there, and on another site its levels may differ.", "The level (0/−1) is shallow: no deeper state of its hole was found by a search that began in PBEsol, and a hydrogen-like model with a calculated band mass of 0.27 free-electron masses binds it by under 0.01 eV.", "At a charge of −1, it has 8 Li at 2.51 to 3.19 Å, 4 Si at 2.65 Å and 2 Mg at 3.19 Å, where Mg had 4 Si at 2.76 Å, 8 Li at 2.84 to 3.17 Å and 2 Mg at 3.17 Å.", "With the Fermi level at the valence-band top, the formation energy is 1.57 eV at a charge of +1. By these runs that charge is never stable, and in a larger cell the defect may not keep it.", "The remaining notes are on the crystal's structure and ground state.", "The crystal lies 7 meV per atom above another structure of this formula, one from our own calculations in space group P6_3mc.", "In r²SCAN, a gap as narrow as this crystal's is often half the real one, or less."]}, "run_times": {"this_property": ["Our DFT code, r²SCAN single point (16 atoms, 54 k-points): 8 s on 4 vCPUs (AMD EPYC).", "Our DFT code, HSE06 single point with band energies (16 atoms, 54 k-points, bands at 2 k-points): 37 s on 16 vCPUs (AMD EPYC).", "Our DFT code, r²SCAN single point with band energies (16 atoms, 5×5×5 k-mesh, bands at 4 k-points): 8 s on 4 vCPUs (AMD EPYC).", "Our DFT code, r²SCAN DFPT permittivity and Born charges with their ground state (16 atoms, 32 k-points): 2.0 min on 4 vCPUs (AMD EPYC).", "Our DFT code, r²SCAN DFPT Γ-point phonons with their ground state (16 atoms, 32 k-points): 2.8 min on 16 vCPUs (AMD EPYC).", "pydefect, finite-size charge corrections, 17 runs: 2 to 3 s each on 4 vCPUs (AMD EPYC), summing to 36 s.", "Its runs, timed or not, include those on the perfect crystal, and any on an element, but not those behind its hull of competing phases."]}}